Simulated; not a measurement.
{"formula": "PtTe", "space_group": "R-3m", "property": "dilute substitutional solute", "of": {"solute": "Mn"}, "method": {"name": "r²SCAN+rVV10 supercell, relaxed in a fixed cell and corrected for its strain", "program": "dft", "known_error": "In pure non-magnetic metals, plain r²SCAN missed 22 measured heats of solution by 0.13 eV on average and up to 0.5, 32 changes of volume by 0.6 Å³ and up to 3.8, with transition metals' the worst, and 18 bindings with a vacancy by 0.07 eV and up to 0.2, and all three heats at saturation were 0.3 to 0.7 eV too high; no compound was checked."}, "notes": ["One atom of Mn took the place of one of Pt or Te in a supercell of 48 atoms that repeats every 10.7 Å, and the atoms were relaxed in the fixed cell. Each of two unlike sites was calculated.", "The values leave out spin–orbit coupling."], "caution": "The crystal's structure or ground state is in some doubt; see the notes after the results.", "structure": {"cell": {"a": 3.964, "c": 20.212}, "sites": [["Pt", "6c", 0, 0, 0.1301], ["Te", "6c", 0, 0, 0.4024]], "relaxed_in": "r²SCAN+rVV10", "starting_structure": "a measured one from the Crystallography Open Database"}, "values": {"replaces": "Pt", "heat_of_solution_from_its_element_eV": 0.17, "chemical_potential_of_the_replaced_atom_for_that_heat_from_its_element_eV": -0.08, "heat_of_solution_at_saturation_eV": 1.96, "change_of_volume_Å3_per_solute_atom": 0.8, "solute_moment_μB": 3.5}, "ground_state": {"method": "r²SCAN+rVV10", "program": "dft", "energy_above_hull_meV_per_atom": 0, "magnetic_order": "none"}, "notes_on_the_results": {"notes": ["Its heat of solution on Pt is 0.17 eV, counted from antiferromagnetic δ-Mn (space group Im-3m, lower in r²SCAN+rVV10 than its usual form). That is for the growth of the host that favours the solute most, with a chemical potential, counted from the element at 0 K, of −0.08 eV for Pt, in equilibrium with solid Pt₃Te₄ from the Materials Project. The heat would be 0.42 eV on Te, in the growth that favours each. So those differences needn't be site preferences. The Mn prefers the site of Pt to that of Te by 0.34 eV where the host is grown poorest in Pt, and the site of Pt to that of Te by 0.17 eV where it is poorest in Te. At saturation the heat on Pt is 1.96 eV, with chemical potentials, counted from the elements at 0 K, of −1.80 eV for Mn and −0.08 eV for Pt, in equilibrium with solid Pt₃Te₄ from the Materials Project and solid MnPt₃ from the Materials Project. The higher the heat at saturation, the less dissolves.", "With the Mn on Pt, relaxing moves the nearest atoms: 3 Te by 0.05 Å inwards; 3 Pt by 0.02 Å outwards. The Mn ends 0.25 Å off the site, and as nearest neighbours has 3 Pt at 2.62 Å and 3 Te at 2.68 Å. By the cell's stress and the host's bulk modulus, each atom of Mn would swell the crystal by 0.8 Å³, or 3% of a mean atom's volume. The Mn has a moment of 3.53 μB. A real solute's may fluctuate or be screened, which this calculation can't show, and its size and heat depend on it. The cell has a net moment of 3.26 μB, along the solute's.", "On Te the Mn would change the volume by +0.9 Å³, ends 0.78 Å off the site, has a moment of 4.12 μB, and has 6 Pt at 2.49 to 2.92 Å.", "No site between the atoms was calculated. Each cell was relaxed again after the Mn had been pushed 0.3 Å off its place, so that no symmetry could hold it. That gained no more than 0.02 eV. A lower form may still have been missed. Zero-point motion and the entropy of vibrations are left out.", "The remaining notes are on the crystal's structure and ground state.", "Learned potentials relaxed some other structures of this formula and put them higher, and DFT didn't calculate them, so one may still be lower."]}, "run_times": {"this_property": ["Choice of a supercell: 4 s on 16 vCPUs (AMD EPYC).", "r²SCAN+rVV10 single point (4 atoms, 1,800 k-points): 27 s on 16 vCPUs (AMD EPYC).", "r²SCAN+rVV10 single point, 6 runs: from 28 s (4 atoms, 1,800 k-points) to 5.8 min (48 atoms, 150 k-points, spin-polarised) on 16 vCPUs (AMD EPYC), summing to 14 min.", "r²SCAN+rVV10 relaxation in a fixed cell, 8 runs (48 atoms, 16 k-points): from 52 s (4 steps) to 2.9 min (spin-polarised, 5 steps) on 16 vCPUs (AMD EPYC), summing to 16 min.", "Together these used 8.2 vCPU-hours.", "Its runs, timed or not, include those on the perfect crystal, but not any shared ones behind its elements' energies and its competing phases."]}}